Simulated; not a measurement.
{"formula": "FrK2Au3Bi2", "space_group": "R-3m", "property": "lattice thermal conductivity", "of": {"temperature_K": 300}, "method": {"name": "the phonons' Boltzmann equation with three-phonon, four-phonon and isotope scattering, and wave-like tunnelling between branches, on forces from r²SCAN+rVV10", "program": "The DFT code, phono3py 4.13 and FourPhonon 1.3, with our own scripts for the force constants", "known_error": "In our tests near 300 K, some in PBEsol, crystals that were too anharmonic for this method or had imaginary modes came out at 0.3 to 4 times the measured value."}, "notes": ["The crystal is taken as perfectly ordered, and any mixing of its elements on one kind of site, as in a solid solution, would usually lower the conductivity, and greatly if their masses differ widely.", "Fr is taken as one isotope, and the defects that radioactive decay leaves in a real crystal, which lower its conductivity, are left out.", "Wavevectors q are in the reciprocal axes of the conventional cell.", "The vibrations are calculated without spin–orbit coupling, which can shift them with such heavy atoms.", "The remaining notes are on the crystal's structure and ground state.", "Nearly all the compounds of Fr from which the hull is built are copies of like elements' compounds, so a missing competing phase is likelier than usual.", "Without spin–orbit coupling, the gap in r²SCAN+rVV10 of a compound of Pb, Bi or Po can be far wider than the real one, as it is in PbTe and Bi₂Te₃.", "With spin–orbit coupling a gap in r²SCAN+rVV10 is usually too narrow, so it needn't be nearer the real one than the gap without."], "caution": "Some of these results are doubtful; see the notes after them.", "structure": {"cell": {"a": 6.359, "c": 22.23}, "sites": [["Fr", "3a", 0, 0, 0], ["K", "6c", 0, 0, 0.4233], ["Au", "9d", 0.5, 0, 0.5], ["Bi", "6c", 0, 0, 0.259]], "relaxed_in": "r²SCAN+rVV10", "starting_structure": "a guess, made by putting other elements into another crystal's structure, with its cell estimated from like compounds, by learned potentials and a fit to DFT's volumes"}, "values": {"conductivity_W_per_m_K": null}, "ground_state": {"method": "r²SCAN+rVV10", "program": "dft", "energy_above_hull_meV_per_atom": 0, "magnetic_order": "none"}, "notes_on_the_results": {"notes": ["The conductivity isn't settled, since at 300 K the calculated widths of its phonons are on average 31.9% of their frequencies, counting none as over 100%, and we trust this perturbation theory only up to 8%. Without four-phonon scattering, whose calculated rates are unsure once they are so high, the mean width would be 6.1%. The fitted force constants give no imaginary phonon.", "The solution itself came to 0.17 W/(m K), as a mean over directions. That and the figures below may be far off, and count as no values. In our tests, crystals that were too anharmonic mostly came out at 0.4 to 0.9 times their measured conductivities, but CuI at 4 times. The force constants were fitted to the forces in 108 randomly displaced supercells, with Born charges found by perturbation theory with r²SCAN.", "By direction, the solution came to 0.16 W/(m K) in the plane of a and b, and 0.20 along c.", "The heat capacity is 1.26 MJ/(m³ K). In displacements as large as classical thermal motion's, the cubic forces are 28% of the harmonic ones. The strongest bonds set that figure, which says little of a loosely held atom. Over all the modes, most of which carry little heat, the phonons' widths are on average 31.9% of their frequencies, and would be 6.1% without four-phonon scattering. Four-phonon collisions make 41% of the scattering of those that carry the heat.", "Half of the heat is carried by phonons below 22 cm⁻¹, and nine tenths below 138, in a spectrum that reaches 167 and whose widest gap runs from 53 to 71. Half is carried by free paths of over 0.89 nm, in modes that hold 1.8% of the heat capacity. Half is carried by phonons that are faster than 0.88 km/s, and half by those that live longer than 1.5 ps. These medians follow whichever modes still carry the heat, so more scattering can raise them.", "By frequency, in steps of 20 cm⁻¹ from zero, the shares of the heat are 49, 4, 8, 3, 12, 11, 3 and 8%, with 1% above 160. By branch, counted from the lowest at each wavevector, the first 6 carry 14, 24, 12, 0, 0 and 0%, and the other 18 together 48%.", "These are the 8 modes with the largest shares of the heat on this mesh of 1,521 wavevectors, each with its number of equivalent wavevectors, its frequency, speed and lifetime, and their joint share: branch 2 at q = (1/13, 0, 0), ×6, 7 cm⁻¹, 1.4 km/s, 22 ps, 5.8%; branch 3 at q = (1/13, 0, 0), ×6, 9 cm⁻¹, 1.9 km/s, 7.3 ps, 3.6%; branch 3 at q = (0, 0, 1/3), ×2, 10 cm⁻¹, 1.9 km/s, 16 ps, 3.5%; branch 2 at q = (1/13, 0, 1/3), ×6, 9 cm⁻¹, 1.3 km/s, 17 ps, 3.4%; branch 1 at q = (0, 0, 1/3), ×2, 7 cm⁻¹, 1.4 km/s, 26 ps, 2.7%; branch 2 at q = (0, 0, 1/3), ×2, 7 cm⁻¹, 1.4 km/s, 26 ps, 2.7%; branch 1 at q = (1/13, 0, 0), ×6, 5 cm⁻¹, 1.00 km/s, 15 ps, 2.0%; branch 2 at q = (0, 1/13, 1/3), ×6, 8 cm⁻¹, 1.2 km/s, 11 ps, 1.9%. The modes nearest Γ also stand for the longer waves that the mesh misses, so their shares, and those of the lowest frequencies, depend on the mesh. The four-phonon rates are sampled at random, so the lifetime and share of a mode that is scattered mostly that way can be far off.", "It would be 82% higher without four-phonon scattering, the same with one isotope of each element, and the same by relaxation times. The rise without four-phonon scattering is more than those collisions' share suggests, partly since it rests on modes with little other scattering, which are sampled coarsely. Tunnelling between modes gives 55% of it, or 0.09 W/(m K), which is left out of the shares of the heat above. Our own correction for the longest sound waves, which phono3py's mesh samples poorly, gives 6% of the conductivity. In grains of 100 nm, whose walls scatter every phonon, it is 0.17 W/(m K), or 100% as much. That includes 0.09 W/(m K) of tunnelling, which was calculated again with the walls' scattering added to the modes' widths. Of the heat in those grains, tunnelling aside, half is carried below 41 cm⁻¹ and nine tenths below 140, and the lowest three branches carry 47%. With tunnelling, the conductivity within such a grain is 0.16 W/(m K) along a, 0.16 along b and 0.18 along c. Tunnelling isn't calculated again for the mean values without four-phonon scattering and with one isotope of each element, but is held at 0.09 W/(m K).", "By the fitted force constants, the lowest optical mode at Γ is 27 cm⁻¹, with 98% of its kinetic energy on Au; and the lowest mode of the waves that double the cell, at q = (1/2, 0, 1/2), is 16 cm⁻¹, moving the atoms mostly perpendicular to c, with 64% of its kinetic energy on Au and 29% on Bi. Under 40 cm⁻¹ the fit can be off by tens of cm⁻¹, and can hide a weak instability. A mode can be low because its atoms are heavy, so these shares needn't show which atom is held most loosely.", "At 300 K its phonons are strongly damped. Heat then also shifts their frequencies, which is left out, and can change the value by a third or more.", "A separate calculation of its harmonic spectrum, by frozen waves, found no imaginary mode at its own wavevectors."]}, "run_times": {"this_property": ["Drawing of randomly displaced supercells: 1 s on 4 vCPUs (Intel Xeon).", "r²SCAN+rVV10 single point, 100 runs: from 45 s (24 atoms, 12 k-points) to 6.2 min (40 atoms, 6 k-points) on 16 vCPUs, summing to 2.7 h.", "r²SCAN+rVV10 single point, 12 runs (24 atoms): from 2.8 min (6 k-points) to 3.6 min (2×2×2 k-mesh) on 4 vCPUs (Intel Xeon), summing to 38 min.", "r²SCAN DFPT permittivity and Born charges with their ground state (8 atoms, 108 k-points, 600-point k-mesh for the field's response in a reduced basis): 7.2 min on 16 vCPUs (Intel Xeon).", "phono3py and FourPhonon, phonon Boltzmann transport with three-phonon scattering and randomly sampled four-phonon processes, after a fit of force constants to given forces (8 atoms, 1,521 three-phonon q-points): 3.9 min on 16 vCPUs (AMD EPYC).", "Together these used 49 vCPU-hours."]}}